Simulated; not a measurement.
{"formula": "Ag2Ga2Sn", "space_group": "P4/mbm", "property": "plasma frequency and Fermi velocity", "method": {"name": "r²SCAN", "program": "The DFT code and BoltzTraP2 26.3.1", "known_error": "In our tests on 28 metals, its plasma frequencies missed the measured ones by 13% in the median and were mostly too high, most of all in the magnets Fe and FeSn, at 1.7 and 2.6 times the measured."}, "notes": ["BoltzTraP2 interpolated the bands from 1746 irreducible k-points. The sums over the Fermi surface are at 300 K, without spin–orbit coupling. The plasma frequency is Drude's, unscreened. All electrons are taken to have one mean free path λ, which isn't calculated. Correlations that make electrons heavier are left out.", "The remaining notes are on the crystal's structure and ground state.", "r²SCAN puts grey tin, the reference for Sn, about 0.1 eV per atom too far below white tin, the metal (against the real difference in Mehl et al., arXiv:2010.07168). So a metal's formation energy can be about 0.1 eV too high for each Sn atom, as our fit to measured intermetallics also finds, with a wide scatter. That changes its energy above the hull only where elemental Sn is a competing phase."], "structure": {"cell": {"a": 7.97, "c": 3.081}, "sites": [["Ag", "4g", 0.1279, 0.6279, 0], ["Ga", "4h", 0.3294, 0.8294, 0.5], ["Sn", "2a", 0, 0, 0]], "relaxed_in": "r²SCAN", "starting_structure": "a calculated one from the Alexandria database"}, "values": {"plasma_frequency_eV": 7.09, "rms_fermi_velocity_1e5_m_per_s": 10.5, "resistivity_times_mean_free_path_1e-16_ohm_m2": 10.8, "lowest_plasma_frequency_eV": 6.3, "highest_plasma_frequency_eV": 8.46, "resistivity_times_mean_free_path_along_best_axis_1e-16_ohm_m2": 7.75, "resistivity_times_mean_free_path_along_worst_axis_1e-16_ohm_m2": 13.3}, "ground_state": {"method": "r²SCAN", "program": "dft", "energy_above_hull_meV_per_atom": 161, "magnetic_order": "none"}, "notes_on_the_results": {"notes": ["The plasma frequency is 6.30 eV in the ab plane and 8.46 along c, with a root mean square of 7.09. On their own k-mesh, these sums have 0.34 states per eV and atom at the Fermi level.", "The resistivity times λ is 13.3 × 10⁻¹⁶ Ω m² in the ab plane and 7.75 along c, with a harmonic mean of 10.8."]}, "run_times": {"this_property": ["r²SCAN single point with band energies (10 atoms, 224 k-points, bands at 54 k-points): 30 s on 4 vCPUs (Intel Xeon).", "r²SCAN single point with band energies, 9 runs (10 atoms, 224 k-points): from 12 s (bands at 120 k-points) to 44 s (bands at 873 k-points) on 16 vCPUs (Intel Xeon), summing to 3.7 min.", "BoltzTraP2, band interpolation and Boltzmann transport, 5 runs (10 atoms): from 14 s (7 bands, 54 irreducible k-points) to 50 s (8 bands, 1,746 irreducible k-points) on 4 vCPUs (AMD EPYC), summing to 2.1 min.", "Together these used 70 vCPU-minutes."]}}